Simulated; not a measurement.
{"formula": "EuRhSi3", "space_group": "I4mm", "property": "altermagnetism and spin splitting", "method": {"name": "r²SCAN", "program": "dft", "known_error": "Its classing of a given order agreed with a second analysis for all 137 antiferromagnets in our tests, so it is as sure as the calculated order and structure."}, "notes": ["The remaining notes are on the crystal's structure and ground state.", "r²SCAN puts Eu's filled 4f levels too high, which narrows the gap of a compound of divalent Eu or closes it, and its volume can be 5% too small. It also binds trivalent Eu too weakly, by about 0.6 eV for each Eu atom beyond its usual error, in our test against measurement.", "r²SCAN can choose the wrong magnetic order in a metal."], "structure": {"cell": {"a": 4.2, "c": 9.883}, "sites": [["Eu", "2a", 0, 0, 0], ["Rh", "2a", 0, 0, 0.347], ["Si", "2a", 0, 0, 0.5869], ["Si", "4b", 0, 0.5, 0.2382]], "relaxed_in": "r²SCAN", "starting_structure": "a calculated one from the Materials Project"}, "values": {"is_altermagnet": false, "largest_spin_moment_within_a_sphere_μB": 6.66}, "ground_state": {"method": "r²SCAN", "program": "dft", "energy_above_hull_meV_per_atom": 0, "magnetic_order": "antiferromagnetic"}, "notes_on_the_results": {"notes": ["In the calculated order, spins are parallel out to 4.20 Å, and opposed in all of the Eu–Eu pairs at 5.77 Å and in none at 5.94 Å. The real crystal's pattern can be another.", "It isn't an altermagnet, since a translation takes one spin's atoms to the other's, which makes the two spins' bands the same at every k-point. None of the orders that were searched is one."]}}